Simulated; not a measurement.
{"formula": "SrCuF4", "space_group": "I4/mcm", "property": "band gap", "method": {"name": "HSE06, without phonons or spin–orbit coupling", "program": "dft", "known_error": "In our tests on 44 magnetic insulators of 3d metals, HSE06 missed the measured gap, mostly an edge of absorption, by 0.7 eV on average, and was usually too wide."}, "notes": ["Whether the gap is direct is judged in the zone of the magnetic cell, which is twice as large as the crystal's primitive cell and folds its bands.", "Excitations within a partly filled d shell can absorb light far below this gap.", "The remaining notes are on the crystal's structure and ground state.", "r²SCAN can choose the wrong magnetic order, or give one to a crystal that really has none."], "caution": "The crystal's structure or ground state is in some doubt; see the notes after the results.", "values": {"band_gap_eV": 5.56, "gap_type": "indirect", "least_direct_gap_eV": 5.63, "sizes_of_the_largest_moments_within_atomic_spheres_μB": {"Cu": 0.81}}, "structure": {"cell": {"a": 5.66, "c": 10.592}, "sites": [["Sr", "4a", 0, 0, 0.25], ["Cu", "4d", 0, 0.5, 0], ["F", "16l", 0.1697, 0.6697, 0.124]], "relaxed_in": "r²SCAN", "starting_structure": "a measured one from the Crystallography Open Database"}, "ground_state": {"method": "r²SCAN", "program": "dft", "energy_above_hull_meV_per_atom": 0, "band_gap_eV": 2.51, "magnetic_order": "antiferromagnetic"}, "notes_on_the_results": {"notes": ["The remaining notes are on the crystal's structure and ground state.", "Learned potentials relaxed some other structures of this formula and put them higher, and DFT didn't calculate them, so one may still be lower."]}, "run_times": {"this_property": ["HSE06 single point with band energies (24 atoms, 18 k-points, bands at 2 k-points, spin-polarised): 2.2 min on 16 vCPUs (AMD EPYC)."]}}